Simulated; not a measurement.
{"formula": "LaFe2PN", "space_group": "Cmcm", "property": "relaxed structure and formation energy", "method": {"name": "r²SCAN", "program": "dft", "known_error": "On magnetic metals in our tests, it missed measured formation enthalpies by 0.08 eV per atom and volumes by 2% on average. Its competing phases and elements may have used any of our builds. Put on one zero, their energies agreed within 0.13 meV per atom in nine of ten, but about one magnetic run in fifty ended in another state."}, "notes": ["A learned potential took the relaxation's first steps, and DFT finished it. No distortion of lower symmetry was looked for, except any that an order of spins or orbitals brings, so the crystal may be unstable against one.", "The hull is built from a list of measured and predicted phases of these elements, in the same method. Most of those were relaxed by a learned potential and then loosely by DFT, which in a few left the potential's cell as it was.", "In our tests the cohesive energies of 22 transition metals missed by 0.4 eV per atom on average, and a compound carries its elements' errors in proportion.", "The states at the Fermi level are averaged over about 0.1 eV.", "Our list of phases has no other structure of this formula, so none was compared.", "r²SCAN can give a metal moments that are too large, or that the real one lacks, and can choose the wrong order.", "r²SCAN puts the magnetic metals Cr, Fe and Co too low in energy beside many of their compounds, so this crystal's energy above the hull may be too high."], "values": {"formation_energy_eV_per_atom": -0.912, "energy_above_hull_meV_per_atom": 7, "cohesive_energy_eV_per_atom": 5.2, "band_gap_eV": 0.0, "states_at_fermi_level_per_eV_per_atom": 0.44, "unenhanced_sommerfeld_coefficient_mJ_per_K2_per_mol_of_atoms": 1.05, "density_g_per_cm3": 6.77, "volume_Å3_per_atom": 14.5, "magnetic_order": "antiferromagnetic", "kind_of_order_is_decided_in_this_method": true, "net_moment_μB_per_formula_unit": 0.0, "dimensions_of_bonding": 3, "is_polar": false, "nearest_neighbours_Å": {"Fe–N": 1.94, "Fe–P": 2.37, "La–N": 2.61}, "neighbours": {"La": "4 N at 2.61 Å, 3 P (1 at 2.99 and 2 at 3.10 Å), 10 Fe (4 at 3.19, 4 at 3.32 and 2 at 3.44 Å) and 4 La (2 at 3.68 and 2 at 3.70 Å)", "Fe": "1 N at 1.94 Å, 3 P (1 at 2.37 and 2 at 2.43 Å), 3 Fe (2 at 2.59 and 1 at 2.87 Å) and 5 La (2 at 3.19, 2 at 3.32 and 1 at 3.44 Å) [FeNP₃ tetrahedron, angles 99 to 115°]", "P": "6 Fe (2 at 2.37 and 4 at 2.43 Å) and 3 La (1 at 2.99 and 2 at 3.10 Å)", "N": "2 Fe at 1.94 Å (180° apart) and 4 La at 2.61 Å"}, "lowest_mixture_of_other_formulas": [{"formula": "Fe", "share_of_atoms": 0.36}, {"formula": "La2P3N7", "space_group": "C2/c", "share_of_atoms": 0.24, "formation_energy_eV_per_atom": -1.26, "structure_is_by_analogy": true}, {"formula": "LaP", "space_group": "Fm-3m", "share_of_atoms": 0.2, "formation_energy_eV_per_atom": -1.823, "structure_is_from": "the Materials Project"}, {"formula": "La3Fe2P2N3", "space_group": "I4/mmm", "share_of_atoms": 0.2, "formation_energy_eV_per_atom": -1.264, "structure_is_by_analogy": true}], "energy_above_that_mixture_meV_per_atom": 7}, "structure": {"cell": {"a": 3.698, "b": 10.959, "c": 7.157}, "sites": [["La", "4c", 0, 0.4599, 0.25], ["Fe", "8f", 0, 0.1742, 0.0497], ["P", "4c", 0, 0.7328, 0.25], ["N", "4a", 0, 0, 0]], "relaxed_in": "r²SCAN", "before_relaxation": {"source": "a calculated one, made by putting other elements into a structure from the Materials Project or the Crystallography Open Database and relaxing it with the learned potential PET-OMat", "space_group": "Cmcm", "cell": {"a": 3.777, "b": 10.632, "c": 6.792}, "sites": [["La", "4c", 0, 0.4516, 0.25], ["Fe", "8f", 0, 0.1669, 0.0557], ["P", "4c", 0, 0.7281, 0.25], ["N", "4a", 0, 0, 0]]}}, "notes_on_the_results": {"notes": ["Through its 3 P and 4 N, La shares faces with 2 La, edges with 2 La and 10 Fe, and corners with 8 La and 6 Fe. Through its 3 P and 1 N, Fe shares edges with 5 La and 3 Fe, and corners with 3 La and 10 Fe (Fe–P/N–Fe 99 to 180°).", "The formation energy is relative to double hcp La, ferromagnetic bcc Fe, black P (measured enthalpies usually start from red P or else from white P, which lies higher) and N₂ molecules.", "The relaxed crystal is itself among the listed phases, one from Alexandria."]}, "run_times": {"relaxation_and_ground_state": ["r²SCAN single point, 6 runs (10 atoms): from 10 s (240 k-points, light settings) to 29 s (240 k-points, spin-polarised, light settings) on 4 vCPUs (AMD EPYC), summing to 1.9 min.", "r²SCAN single point, 12 runs (spin-polarised): from 8 s (10 atoms, 240 k-points, light settings) to 21 s (20 atoms, 300 k-points) on 16 vCPUs (AMD EPYC), summing to 2.7 min.", "r²SCAN relaxation, 5 runs (spin-polarised): from 14 s (10 atoms, 240 k-points, 5 steps) to 45 s (20 atoms, 300 k-points, 4 steps) on 16 vCPUs (AMD EPYC), summing to 2.3 min.", "r²SCAN single point with band energies (20 atoms, 300 k-points, bands at 165 k-points, spin-polarised): 55 s on 16 vCPUs (AMD EPYC).", "Together these used 1.7 vCPU-hours."]}}